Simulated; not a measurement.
{"formula": "Hf2GaN", "space_group": "R-3m", "property": "surface energy and work function", "of": {"face": "(1 0 -1 1)", "terminations": ["Ga, with Hf at 0.63 Å beneath it as cut", "Hf, with N at 0.75 Å beneath it as cut"]}, "method": {"name": "r²SCAN on a slab", "program": "dft", "known_error": "In our r²SCAN tests, work functions were 0.2 eV too low on average and up to 0.7 (37 faces of 16 crystals), and five elements' mean surface energies within 21% of measurement; compounds' are untested."}, "notes": ["The surface stress is rough: in our test on one face of a metal, it went from 0.8 to 1.9 N/m with the mesh and the thickness.", "The cut breaks 26.8 Hf–Hf (3.13 to 3.20 Å), 13.4 Hf–Ga (2.87 Å), 8.9 Ga–Ga (3.20 Å) and 8.9 Hf–N (2.24 Å) bonds per nm², for the two new faces together.", "The slab's two sides differ, so its energy and stress are their means, and any pair of numbers is in the order of the terminations.", "The slab is bare and stoichiometric. A learned potential (PET-OMat) chose its cut and starting positions, from which r²SCAN relaxed it, with its middle held. A reconstruction may have been missed, and no other thickness was tried.", "The values leave out spin–orbit coupling."], "caution": "The crystal's structure or ground state is in some doubt; see the notes after the results.", "values": {"mean_surface_energy_J_per_m2": 1.99, "work_function_eV": [3.91, 4.05], "mean_tensile_surface_stress_averaged_over_directions_N_per_m": 1.6, "outer_atoms_move_out_from_slab_middle_A": [{"Ga": -0.34}, {"Hf": -0.17}]}, "structure": {"cell": {"a": 3.202, "c": 20.767}, "sites": [["Hf", "6c", 0, 0, 0.2276], ["Ga", "3a", 0, 0, 0], ["N", "3b", 0, 0, 0.5]], "relaxed_in": "r²SCAN", "starting_structure": "a calculated one from the Alexandria database", "slab": {"atoms": 24, "thickness_A": 16.5, "surface_cell": {"a": 3.2, "b": 7.16, "gamma": 102.9}}}, "ground_state": {"method": "r²SCAN", "program": "dft", "energy_above_hull_meV_per_atom": 98, "magnetic_order": "none"}, "notes_on_the_results": {"notes": ["Another cut of this face gives 1.96 J/m².", "Another cut of this face gives 1.83 J/m².", "The remaining notes are on the crystal's structure and ground state.", "Another structure of this formula, one built by analogy with a form of Ti₂GaN, in space group P6_3/mmc, lies 53 meV per atom below the crystal."]}, "run_times": {"this_property": ["The learned potential PET-OMat, first guess at the structure, which DFT may not use (4 atoms): 9 s on 4 vCPUs (AMD EPYC).", "The learned potential PET-OMat, screening and relaxations of candidate slabs, 3 runs (at most 112 atoms): from 33 s (1 face) to 2.4 min (13 faces) on 16 vCPUs (AMD EPYC), summing to 3.8 min.", "r²SCAN relaxation in a fixed cell, 4 runs (cell with vacuum): from 96 s (24 atoms, 60 k-points, 7 steps) to 10 min (48 atoms, 36 k-points, 7 steps) on 16 vCPUs (Intel Xeon), summing to 20 min.", "r²SCAN relaxation in a fixed cell (8 atoms, 144 k-points, cell with vacuum, 4 steps): 18 s on 4 vCPUs (Intel Xeon).", "r²SCAN single point, 5 runs: from 52 s (8 atoms, 1,728 k-points) to 5.8 min (48 atoms, 72 k-points, cell with vacuum) on 16 vCPUs (Intel Xeon), summing to 12 min.", "r²SCAN single point, 5 runs: from 16 s (8 atoms, 289 k-points, cell with vacuum) to 1.8 min (8 atoms, 1,632 k-points) on 4 vCPUs (Intel Xeon), summing to 4.8 min.", "Together these used 9.7 vCPU-hours.", "These runs were for 5 cuts of its faces together."]}}